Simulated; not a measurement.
{"formula": "RbHoSiSe4", "space_group": "P2_1/m", "property": "relaxed structure and formation energy", "method": {"name": "r²SCAN+rVV10", "program": "our DFT code"}, "notes": ["A learned potential took the relaxation's first steps, and DFT finished it. No distortion of lower symmetry was looked for, except any that an order of spins or orbitals brings, so the crystal may be unstable against one.", "The hull is built from a list of measured and predicted phases of these elements, in the same method. Most of those were relaxed by a learned potential and then loosely by DFT, which in a few left the potential's cell as it was.", "A label such as Se1 counts that element's sites, in the structure's order.", "Our list of phases has no other structure of this formula, so none was compared.", "Ho is calculated as trivalent, with its 4f electrons held in the core, so their moment and levels are left out. Its PAW file is pslibrary's, regenerated with an added f projector that was set by agreement with VASP.", "Holding 4f in the core leaves false steps in formation energy from one lanthanide to the next. The energy above the hull mostly cancels these steps. A frozen 4f shell overstates the lanthanides' contraction. In our r²SCAN tests against measured cells, insulators' volumes were typically 2% too large with Pr or Nd and 1 to 2% too small with Dy to Tm, against 0.5% too large with Y, La or Lu.", "The gap in r²SCAN+rVV10 is usually too narrow, but the 4f levels that are left out, above all Pr's and Tb's, can really lie inside a wide gap, and make the real one narrower still."], "values": {"formation_energy_eV_per_atom": -1.426, "energy_above_hull_meV_per_atom": 0, "band_gap_eV": 2.29, "gap_is_direct": false, "least_direct_gap_eV": 2.44, "density_g_per_cm3": 5.02, "volume_Å3_per_atom": 28.1, "magnetic_order_without_4f_moments": "none", "dimensions_of_bonding": 3, "is_polar": false, "nearest_neighbours_Å": {"Si–Se": 2.24, "Ho–Se": 2.84, "Rb–Se": 3.32}, "neighbours": {"Rb": "9 Se (8 at 3.32 to 3.65 and 1 at 4.16 Å) and 1 Si at 3.88 Å [2 more Se at 4.90 Å]", "Ho": "8 Se (6 at 2.84 to 2.93 and 2 at 3.68 Å) and 2 Si at 3.44 Å [1 more Se at 4.10 Å]", "Si": "4 Se (1 at 2.24, 1 at 2.25 and 2 at 2.28 Å) [SiSe₄ tetrahedron, angles 101 to 113°]", "Se1": "1 Si at 2.24 Å, 1 Ho at 2.88 Å and 4 Rb (1 at 3.50, 2 at 3.65 and 1 at 4.16 Å)", "Se2": "1 Si at 2.25 Å, 3 Ho (1 at 2.84 and 2 at 3.68 Å) and 1 Rb at 3.32 Å", "Se3": "1 Si at 2.28 Å, 2 Ho at 2.92 and 2.93 Å and 2 Rb at 3.55 and 3.58 Å"}, "lowest_mixture_of_other_formulas": [{"formula": "Rb2Si2Se5", "space_group": "C2/c", "share_of_atoms": 0.643, "formation_energy_eV_per_atom": -0.971, "structure_is_from": "the Materials Project"}, {"formula": "Ho2Se3", "space_group": "Fddd", "share_of_atoms": 0.357, "formation_energy_eV_per_atom": -2.192, "structure_is_from": "the Materials Project"}], "energy_above_that_mixture_meV_per_atom": -19}, "structure": {"cell": {"a": 6.559, "b": 6.903, "c": 9.181, "beta": 108.85}, "sites": [["Rb", "2e", 0.2492, 0.25, 0.441], ["Ho", "2e", 0.2712, 0.25, 0.9494], ["Si", "2e", 0.7171, 0.25, 0.8296], ["Se", "2e", 0.911, 0.25, 0.6684], ["Se", "2e", 0.9303, 0.25, 0.0769], ["Se", "4f", 0.4856, 0.5052, 0.7913]], "relaxed_in": "r²SCAN+rVV10", "before_relaxation": {"source": "a calculated one from the Alexandria database", "space_group": "P2_1/m", "cell": {"a": 6.664, "b": 7.007, "c": 9.446, "beta": 108.2}, "sites": [["Rb", "2e", 0.2456, 0.25, 0.4397], ["Ho", "2e", 0.2728, 0.25, 0.9508], ["Si", "2e", 0.7214, 0.25, 0.8349], ["Se", "2e", 0.9184, 0.25, 0.678], ["Se", "2e", 0.9319, 0.25, 0.0756], ["Se", "4f", 0.4906, 0.5035, 0.7967]]}}, "notes_on_the_results": {"notes": ["Through its 8 Se, Ho shares edges with 4 Ho and 4 Si, and corners with 2 Ho. Through its 4 Se, Si shares edges with 4 Ho. That count leaves out Rb.", "The formation energy is relative to bcc Rb, hcp Ho (taken without spin, though weak 5d moments would lower that metal by about 20 meV per atom in r²SCAN with 4f frozen), diamond Si and trigonal Se.", "The relaxed crystal is itself among the listed phases, one from Alexandria.", "No moments survive from a start with parallel spins.", "The band gap is indirect, from Γ to the zone-boundary point k = (0.5, 0, −0.5). The least direct gap lies at the zone-boundary point k = (0.5, 0, −0.5). Here k is in the reciprocal axes of the conventional cell."], "on_the_method": {"known_error": "On compounds with a large volume per atom in our tests, it missed measured formation enthalpies by 0.06 eV per atom and volumes by 1.7% on average. Its competing phases and elements may have used any of our builds. Put on one zero, their energies agreed within 0.13 meV per atom in nine of ten, but about one magnetic run in fifty ended in another state."}}, "run_times": {"relaxation_and_ground_state": ["The learned potential PET-OMat, first guess at the structure, which DFT may not use (14 atoms): 15 s on 4 vCPUs (Intel Xeon).", "Our DFT code, r²SCAN+rVV10 single point (14 atoms, 24 k-points, spin-polarised): 33 s on 4 vCPUs (Intel Xeon).", "Our DFT code, r²SCAN+rVV10 single point (14 atoms, 96 k-points): 10 s on 16 vCPUs (Intel Xeon).", "Our DFT code, r²SCAN+rVV10 relaxation (14 atoms, 24 k-points, 6 steps): 15 s on 16 vCPUs (Intel Xeon).", "Our DFT code, r²SCAN+rVV10 single point with band energies, 3 runs (14 atoms, 24 k-points): from 9 s (bands at 20 k-points) to 21 s (bands at 84 k-points) on 16 vCPUs (Intel Xeon), summing to 40 s.", "Together these used 21 vCPU-minutes."]}}